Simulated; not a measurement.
{"formula": "Hf2NiGe2", "space_group": "C2/m", "property": "electric field gradients and quadrupole couplings", "method": {"name": "r²SCAN", "program": "our DFT code", "known_error": "In our tests on 74 crystals, 83 quadrupole couplings of various elements lay typically 10% from the measured ones, and within 25% four times in five, though small ones can be far off."}, "notes": ["The gradients are for atoms at rest. Vzz is the tensor's principal value of largest size. A coupling is the size of eQVzz/h, for the isotope's tabulated quadrupole moment Q (Stone, IAEA, INDC(NDS)-0833, 2021). A site's number counts its element's sites in the structure's order.", "Spin–orbit coupling is left out, which can move the gradients at and beside Hf. In our tests it moved some heavy elements' by next to nothing, and Bi's in Bi₂Se₃ by over half.", "The gradient at Ni is less sure than the known error says. In our repeats of gradients over 0.3 × 10²¹ V/m² that passed our other checks, our DFT code's and VASP's sizes differed by over a quarter at 17 of 48 sites of Ni and 12 of 44 of Ir, against 4% of all others."], "caution": "Some of these results are doubtful; see the notes after them.", "values": {"sites": {"Hf1": {"Vzz_1e21_V_per_m2": -7.27, "asymmetry": 0.06, "isotope": "177Hf", "quadrupole_coupling_size_MHz": 592, "highest_NQR_line_MHz": 127}, "Hf2": {"Vzz_1e21_V_per_m2": 7.32, "asymmetry": 0.61, "isotope": "177Hf", "quadrupole_coupling_size_MHz": 596, "highest_NQR_line_MHz": 123}, "Ni": {"Vzz_1e21_V_per_m2": 1.82, "asymmetry": 0.86, "isotope": "61Ni", "quadrupole_coupling_size_MHz": 7.14, "highest_NQR_line_MHz": 3.99}, "Ge1": {"Vzz_1e21_V_per_m2": 10.8, "asymmetry": 0.24, "Vzz_axis": "along a", "isotope": "73Ge", "quadrupole_coupling_size_MHz": 51.0, "highest_NQR_line_MHz": 8.47}, "Ge2": {"Vzz_1e21_V_per_m2": 7.24, "asymmetry": 0.12, "Vzz_axis": "towards a neighbouring Ge", "isotope": "73Ge", "quadrupole_coupling_size_MHz": 34.3, "highest_NQR_line_MHz": 5.71}}}, "structure": {"cell": {"a": 9.787, "b": 3.917, "c": 9.6, "beta": 117.41}, "sites": [["Hf", "4i", 0.0035, 0, 0.1744], ["Hf", "4i", 0.1865, 0, 0.606], ["Ni", "4i", 0.2844, 0, 0.1585], ["Ge", "4i", 0.349, 0, 0.9387], ["Ge", "4i", 0.471, 0, 0.6186]], "relaxed_in": "r²SCAN", "starting_structure": "a calculated one from the Alexandria database"}, "ground_state": {"method": "r²SCAN", "program": "our DFT code", "energy_above_hull_meV_per_atom": 24, "magnetic_order": "none"}, "notes_on_the_results": {"notes": ["By Löwdin's projections, Ge1's p orbital along the axis of Vzz holds 0.93 electrons, and the two across it 1.12 each on average; Ge2's p orbital along the axis of Vzz holds 0.95 electrons, and the two across it 1.11 each on average. These counts move charge from anions to cations, so they compare only between sites with like neighbours, and to about 0.03 electron. In our tests an imbalance of under 0.2 electron followed the gradient poorly.", "At Hf1, Hf2 and Ni, a coarser mesh of k-points may change the gradient by up to a quarter, or by 0.04 × 10²¹ V/m² where it is small.", "Where the asymmetry is near 1, Vzz's sign and axis say little."]}, "run_times": {"this_property": ["Our DFT code, r²SCAN single point with electric field gradients, 2 runs (10 atoms): 34 s (1,200 k-points) and 54 s (2,688 k-points) on 16 vCPUs (AMD EPYC).", "Our DFT code, r²SCAN single point (10 atoms, 540 k-points): 23 s on 16 vCPUs (AMD EPYC).", "Together these used 30 vCPU-minutes."]}}